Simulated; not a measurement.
{"formula": "VSb3(PO4)6", "space_group": "R3", "property": "magnetic ordering temperature, exchange couplings and magnons", "method": {"name": "r²SCAN+U (U = 1 eV on V) fit to collinear orders' energies, with a classical Monte Carlo", "program": "The DFT code and UppASD 6.0.2", "known_error": "On oxides and fluorides with a U it was mostly too low, and came within a quarter of the measured ordering temperature for 7 of 9 in our first test but only 1 of 11 in a second, where it gave 0.1 to 2 times the measured one, and it was far too high for a ferromagnetic iodide."}, "notes": ["These values belong to the calculated collinear order, which may well not be the real one, and another order would have others.", "The couplings are from the energies of collinear orders, with the relaxed crystal held. 6 runs were made, in cells of up to 68 atoms. The k-meshes have 12 to 16 points.", "The values leave out spin–orbit coupling.", "The remaining notes are on the crystal's structure and ground state.", "In our tests on oxides, the gap in r²SCAN with a U missed measured ones by 0.5 eV on average, and was about as often too wide as too narrow.", "r²SCAN+U can choose the wrong magnetic order, or give one to a crystal that really has none."], "caution": "The crystal's structure or ground state is in some doubt; see the notes after the results.", "values": {"curie_temperature_K": null}, "structure": {"cell": {"a": 8.324, "c": 22.268}, "sites": [["V", "3a", 0, 0, 0.0041], ["Sb", "3a", 0, 0, 0.2146], ["Sb", "3a", 0, 0, 0.5002], ["Sb", "3a", 0, 0, 0.7094], ["P", "9b", 0.0026, 0.2859, 0.106], ["P", "9b", -0.0022, 0.713, 0.6087], ["O", "9b", 0.0808, 0.219, 0.7601], ["O", "9b", -0.0071, 0.8013, 0.5483], ["O", "9b", 0.081, 0.22, 0.058], ["O", "9b", -0.0236, 0.806, 0.2692], ["O", "9b", 0.1444, 0.4598, 0.8338], ["O", "9b", 0.1899, 0.7536, 0.6224], ["O", "9b", 0.1996, 0.7539, 0.3251], ["O", "9b", 0.1299, 0.497, 0.1152]], "relaxed_in": "r²SCAN+U (U = 1 eV on V)", "starting_structure": "a calculated one from the Materials Project"}, "ground_state": {"method": "r²SCAN+U", "program": "dft", "energy_above_hull_meV_per_atom": 0, "magnetic_order": "ferromagnetic", "kind_of_order_is_decided_in_this_method": false}, "notes_on_the_results": {"notes": ["They are fitted to E = −Σ J e·e over pairs of unit vectors, so a positive J favours parallel spins. There are 2 couplings, out to 8.8 Å, which take in those of longer bonds. The fit misses the energies by 0.00 meV per spin, where those energies span 0.03 meV per spin. The spins are V 2.0 μB, by the orders' net moments.", "No coupling reaches 0.01 meV, so its spins are as good as free, and there are no values.", "The remaining notes are on the crystal's structure and ground state.", "The crystal's relaxation moved far from the starting structure.", "The magnetic order is undecided, since the lowest states are too close to rank with confidence. The spins lie 8.3 Å or more apart and hardly couple, so they would be paramagnetic at all but the lowest temperatures."]}, "run_times": {"this_property": ["r²SCAN+U single point, 6 runs (68 atoms, spin-polarised): from 22 s (16 k-points) to 46 s (12 k-points) on 16 vCPUs (AMD EPYC), summing to 3.1 min."]}}